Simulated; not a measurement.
{"formula": "Ba4OSe2S", "space_group": "Imma", "property": "orbital make-up of the electronic states", "method": {"name": "r²SCAN+rVV10, with Löwdin's projections of the states", "program": "our DFT code", "known_error": "In our tests on 61 crystals, our DFT code and VASP agreed within 0.05 eV on a centre and 1 point on a share nine times in ten, but another choice of orbitals often changes a share by 10 to 60% of itself, and typically moves a centre by 0.1 eV, or by 0.3 for an early metal's d and 0.7 for a metal's p."}, "notes": ["Our DFT code projects the states on free atoms' orbitals, made orthogonal by Löwdin's method, and our own script averages over energy, so counts and shares are approximate.", "A shell's centre is the mean energy of the middle 80% of its filled states, over all its element's atoms, and its marks are the means around their 10% and 90% points. Its count includes its share of the bonds, so a formally empty shell has one too.", "What a shell has below the lowest energy that is counted, as in the 2s bands of N, O and F, is left out, so its count can be short.", "Energies are from the valence-band top, and states are counted down to −12 eV, or −17 for Ba 5p. A shell may have gaps between its marks, so its centre is a mean and needn't be a level. Weight in a distant band can pull a mark far out, and the centre too.", "The shares of the highest filled and the lowest empty state are means over any states that are degenerate with them. Those within 0.3 eV can differ, since a flatter band nearby can outweigh that state.", "The rest of the states lies in shells that aren't named, such as most elements' outer s, or in no orbital, as between the atoms. Most metals' empty p shells aren't projected on, so their neighbours' counts and shares take in part of that weight.", "The empty d shell of Ba is projected on for the shares, and not for the counts.", "The d shell of Ba is wide enough to take in part of the neighbours' states, so its weight in the filled states can be too high.", "These states are calculated without spin–orbit coupling, which would split Ba 5p and Se 4p.", "The remaining notes are on the crystal's structure and ground state.", "The gap in r²SCAN+rVV10 is typically 20 to 30% too narrow, by our tests."], "structure": {"cell": {"a": 8.932, "b": 8.907, "c": 12.536}, "sites": [["Ba", "8h", 0, 0.0202, 0.2527], ["Ba", "8i", 0.2446, 0.25, 0.4786], ["O", "4c", 0.25, 0.25, 0.25], ["Se", "4a", 0, 0, 0], ["Se", "4d", 0.25, 0.25, 0.75], ["S", "4b", 0, 0, 0.5]], "relaxed_in": "r²SCAN+rVV10", "starting_structure": "a calculated one from the Alexandria database"}, "values": {"filled_shells": {"Ba 5p": {"electrons_per_atom": 6.0, "centre_eV": -11.93, "lower_mark_eV": -12.6, "upper_mark_eV": -11.0}, "O 2p": {"electrons_per_atom": 5.4, "centre_eV": -0.88, "lower_mark_eV": -1.3, "upper_mark_eV": -0.4}, "Se 4p": {"electrons_per_atom": 5.4, "centre_eV": -0.9, "lower_mark_eV": -1.8, "upper_mark_eV": -0.3}, "S 3p": {"electrons_per_atom": 5.4, "centre_eV": -1.4, "lower_mark_eV": -2.0, "upper_mark_eV": -0.7}}, "shares_within_0.3_eV_of_the_valence_band_top_percent": {"Se 4p": 70, "O 2p": 15, "Ba 5d": 9, "S 3p": 3, "the rest": 3}, "shares_within_0.3_eV_of_the_conduction_band_bottom_percent": {"Ba 5d": 96, "Se 4p": 1, "the rest": 2}, "shares_of_the_highest_filled_state_percent": {"Se 4p": 75, "O 2p": 17, "Ba 5d": 3, "S 3p": 2, "the rest": 3}, "shares_of_the_lowest_empty_state_percent": {"Ba 5d": 98, "the rest": 2}}, "ground_state": {"method": "r²SCAN+rVV10", "program": "our DFT code", "energy_above_hull_meV_per_atom": 115, "magnetic_order": "none"}, "notes_on_the_results": {"notes": ["The highest energy at which Ba 5p holds most of the states is −11.62 eV, and the next band begins 0.25 eV above that."]}, "run_times": {"this_property": ["Our DFT code, r²SCAN+rVV10 single point with density of states, 2 runs (16 atoms, 4×4×4 k-mesh, 9×9×9 k-mesh for the density of states): 60 s each on 16 vCPUs (AMD EPYC).", "Of these, the runs added for the analysis of the shells (methods run: r²SCAN+rVV10) used 16 vCPU-minutes.", "Of these, the runs added for the analysis of the band edges (methods run: r²SCAN+rVV10) used 16 vCPU-minutes.", "A calculation may also rest on runs that weren't added for it."]}}